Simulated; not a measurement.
{"formula": "CoFeAlO4", "space_group": "P4_122", "property": "orbital make-up of the electronic states", "method": {"name": "r²SCAN+U (U = 2.3 eV on Co and 2.5 eV on Fe), with Löwdin's projections of the states", "program": "our DFT code", "known_error": "In our tests on eleven compounds of Cr to Ni, VASP's U, which acts on other orbitals than our DFT code's, gave the d states 1 to 9 points more of the valence edge, in one made the lowest empty state another band's, and moved the d states' centre up by up to 0.4 eV and the anion's p down by up to 0.6 in the five where those were compared, while another choice of orbitals often changes a share by 10 to 60% of itself."}, "notes": ["Our DFT code projects the states on free atoms' orbitals, made orthogonal by Löwdin's method, and our own script averages over energy, so counts and shares are approximate.", "A shell's centre is the mean energy of the middle 80% of its filled states, over all its element's atoms, and its marks are the means around their 10% and 90% points. Its count includes its share of the bonds, so a formally empty shell has one too.", "What a shell has below the lowest energy that is counted, as in the 2s bands of N, O and F, is left out, so its count can be short.", "Energies are from the valence-band top, and states are counted down to −12 eV. A shell may have gaps between its marks, so its centre is a mean and needn't be a level. Weight in a distant band can pull a mark far out, and the centre too.", "The U lowers the filled states of the shell that it acts on and raises the empty ones, so these figures depend on its size.", "The shares of the highest filled and the lowest empty state are means over any states that are degenerate with them. Those within 0.3 eV can differ, since a flatter band nearby can outweigh that state.", "The rest of the states lies in shells that aren't named, such as most elements' outer s, or in no orbital, as between the atoms. Most metals' empty p shells aren't projected on, so their neighbours' counts and shares take in part of that weight.", "The remaining notes are on the crystal's structure and ground state.", "In our tests on oxides, the gap in r²SCAN with a U missed measured ones by 0.5 eV on average, and was about as often too wide as too narrow.", "r²SCAN+U can choose the wrong magnetic order, or give one to a crystal that really has none."], "caution": "The crystal's structure or ground state is in some doubt; see the notes after the results.", "structure": {"cell": {"a": 5.865, "c": 8.25}, "sites": [["Co", "4c", 0.2509, 0.2509, 0.375], ["Fe", "4a", 0, 0.2573, 0], ["Al", "4b", 0.5, 0.2576, 0], ["O", "8d", 0.032, 0.2622, 0.7546], ["O", "8d", 0.2622, 0.4801, 0.9812]], "relaxed_in": "r²SCAN+U (U = 2.3 eV on Co and 2.5 eV on Fe)", "starting_structure": "a calculated one from the Open Quantum Materials Database"}, "values": {"filled_shells": {"Co 3d": {"electrons_per_atom": 7.2, "centre_eV": -2.78, "lower_mark_eV": -5.6, "upper_mark_eV": -0.6}, "Fe 3d": {"electrons_per_atom": 5.6, "centre_eV": -6.31, "lower_mark_eV": -7.7, "upper_mark_eV": -2.4}, "Al 3p": {"electrons_per_atom": 0.6, "centre_eV": -4.98, "lower_mark_eV": -6.9, "upper_mark_eV": -2.6}, "O 2p": {"electrons_per_atom": 5.2, "centre_eV": -3.76, "lower_mark_eV": -6.5, "upper_mark_eV": -1.3}}, "shares_within_0.3_eV_of_the_valence_band_top_percent": {"O 2p": 47, "Co 3d": 44, "Fe 3d": 7, "the rest": 2}, "shares_within_0.3_eV_of_the_conduction_band_bottom_percent": {"Fe 3d": 92, "O 2p": 6, "the rest": 2}, "shares_of_the_highest_filled_state_percent": {"O 2p": 52, "Co 3d": 38, "Fe 3d": 8, "the rest": 1}, "shares_of_the_lowest_empty_state_percent": {"Fe 3d": 91, "O 2p": 7, "Co 3d": 1, "the rest": 2}, "other_spins_edge_below_the_valence_band_top_eV": 0.65, "other_spins_edge_above_the_conduction_band_bottom_eV": 1.69, "top_and_bottom_have_opposite_spins": true}, "ground_state": {"method": "r²SCAN+U", "program": "our DFT code", "energy_above_hull_meV_per_atom": 11, "magnetic_order": "ferrimagnetic"}, "notes_on_the_results": {"notes": ["The remaining notes are on the crystal's structure and ground state.", "The electrons with a U may settle in several states, and this is the lowest that a search found in this cell."]}, "run_times": {"this_property": ["Our DFT code, r²SCAN+U single point with density of states (28 atoms, 75 k-points, 700-point k-mesh for the density of states, spin-polarised): 2.1 min on 16 vCPUs (AMD EPYC)."]}}